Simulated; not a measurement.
{"film": "amorphous In–Ga–Zn oxide (In:Ga:Zn = 3:1:1)", "defect": "an added O₂ molecule", "series": "O₂ molecules in amorphous In–Ga–Zn oxide (In:Ga:Zn = 3:1:1), from site to site", "method": "Plane-wave PAW DFT in our DFT code, at the one k-point (¼, ¼, ¼) and at the film's own fixed lattice. r²SCAN found the structures, with the middle of a smooth cutoff at 330 eV in the searches and then at 540 eV. HSE06, DD-PBE0 and HISS are single points at those structures, at 510 eV. DD-PBE0 has 1/ε∞ = 0.26 of exact exchange, by the film's calculated ε∞, and HISS is a double range-separated hybrid. An even number of electrons was relaxed without spin, and then tested for a lower magnetic state in r²SCAN, but not in the hybrids. \"HSE06, relaxed\" is no single point, but has each structure converged again in HSE06. At each charge DFT relaxed starting structures about the site. Where a first round of those gave a form of the wanted sort, with an even number of electrons, a learned potential proposed more. The lowest form of that sort was taken, which needn't be the lowest in the cell. Where hops were searched, it then settled, step by step, into any lower minimum that it reaches with its charge kept, either over less than 0.2 eV or, if that minimum is no hop away, by a way no higher than its lowest hop. The film wasn't annealed about it. The two added O stay bonded: as a molecule at 0, a superoxide at −1 and a peroxide at −2. Unlike other even forms, the molecule was relaxed with spin, as a triplet, and has to keep at least 1.4 of its spin of 2 on its own atoms. Two separate added O may lie lower, and so may the charge −4, as two oxide ions. The first starts lay within about 3.5 Å of the chosen O, and were followed wherever they relaxed to. No dispersion correction was added, which would lower a molecule's energy in the film. Its turning and rattling are treated as harmonic vibrations, which is crude in a wide void. A formation energy has the Fermi level at the same method's conduction edge, counts O from ½O₂ at rest, and has Kumagai and Oba's correction for a charge's images. A level (q/q′) is the Fermi level at which those charges' lowest forms tie. Unless they say otherwise, levels are counted from the same method's conduction edge in the perfect cell, with its atoms at rest, so a positive one is in the band. The valence edge is that cell's highest filled level, and a level under it means that the holes would rather be in the band. Two charges' forms may lie at different places, and what is calculated from both then includes the energy of that move. The edges are from a 2×2×2 mesh through Γ. Electrons that spread over more than a quarter of the atoms are the band's, and give no value. Atoms' charges and spins, lengths and harmonic wavenumbers are r²SCAN's, the last with all but the defect's own atoms held. A free energy adds the ideal gases, those atoms' modes and an O₂'s spin states, less the chosen O's three modes for each O of the film that those atoms include or replace, and no other change in the film's vibrations or edges. To see whether the glass itself had relaxed, each of r²SCAN's forms was undone and relaxed, which can miss a gain. A form one hop away wasn't, and may include one. It's the end of a hop that was recorded, and others may end lower. In, Ga and Zn count as bonded to O, F or N within 2.65, 2.35 and 2.5 Å, and to Cl within 0.35 more. Two anions are bonded within 2.1 Å, or 2.3 with Cl. A metal's count of O leaves out an added O₂. Its bond to O is broken or made if it passes that length by 0.15 Å on both sides. Coordinates are in Å from the middle of the defect's anions, or from the O that has most of a lone hole, as are a form's distances to the chosen site and to other forms. The film's change leaves out any atom that is added or taken out, with its bonds.", "film's_making": "The film is modelled by 8 cubic, periodic and stoichiometric cells of 168 atoms, with no surface and no hydrogen of their own. A learned potential cooled each from a melt, at 10 K/ps from 1,900 to 700 K, at no pressure. r²SCAN relaxed the cells to zero pressure, though a cube keeps a shear stress of about 1 GPa, and aged them: it put a vacancy (neutral, and +2) or a proton at each O, or a hydride beside each metal atom, relaxed, undid that and relaxed again, and kept any form that was over 0.04 eV lower with no O–O or metal–metal bond. A wider search can still find lower ones. A sputtered or ALD film isn't made so, and its structure may differ.", "known_errors": "At 30 sites of ten such defects in three compositions, r²SCAN's search was repeated with up to twice the starts and other random shakes. Of their 55 forms, 51 kept their energy within 0.05 eV. The other four differed by 0.3 to 0.5 eV (20 to 35% of r²SCAN's mean gap), two each way, so a search can miss a lower form. In cells four times as large, relaxed again in r²SCAN at the lower cutoff and with no new search, 55 formation energies moved by 0.13 eV, and 39 levels by 0.12 (root mean squares; both about 9% of that gap). Those of charged added O, of two holes and of two trapped electrons moved by up to 0.5. At the same structures, 16 r²SCAN levels differed in VASP by 0.04 eV, and 47 formation energies by 0.08 (root mean squares; 3 and 6% of that gap). From each method's conduction edge, 27 two-electron levels of added O, and of N, F or Cl in an O's place, lay on average 0.60 eV higher in r²SCAN than in the RPA with G₀W₀'s edge, and 0.42 higher in HSE06 (20 and 14% of G₀W₀'s gap). DD-PBE0's and HISS's differed from the RPA's by 2 and 4% of it (root mean squares).", "lab_check": "No energy or level of this defect in an amorphous film was compared with a measurement, so those and their trends with composition are unchecked. We found no sound measured energy of a peroxide of In, Ga or Zn. In crystals, the enthalpies of making Li₂O₂, SrO₂ and BaO₂ from their metals' oxides and O₂ were compared with measured ones, at 298 K and with r²SCAN's harmonic modes. HSE06's were too high by 0.29 eV for each added O (a root mean square; 49% of their size), which misses our bar of 0.2 eV, DD-PBE0's by 49%, HISS's by 41% and r²SCAN's by 27%. HSE06's changes between metals were off by 17% of the measured changes, within our bar of 50%. HSE06's gap of amorphous InGaZnO₄ is 21% under measured ones, and DD-PBE0's and HISS's are 8 to 9% over.", "cell": {"atoms": "In42 Ga14 Zn14 O98", "side_Å": 13.04, "film's_density_g/cm³": 6.27}, "site": "cell 6, site 88, an O that was chosen beside its cell's widest void", "cell's_gap_eV": {"r²SCAN": 1.22, "HSE06": 2.29, "DD-PBE0": 3.08, "HISS": 3.23, "HSE06, relaxed": 2.36}, "calculated_static_permittivity_in_the_correction": 13.9, "charges": [{"charge": "0", "starting_structures": "28, of which 2 shared their charge with a band, or had another spin on the molecule", "it_is": "a triplet O₂ molecule", "bonds": ["O–O at 1.212 Å"], "its_anions": [{"atom": "O", "its_metals_(and_how_many_O_each_has)": "none", "Bader_charge_e": -0.04, "spin": 0.93}, {"atom": "O", "its_metals_(and_how_many_O_each_has)": "none", "Bader_charge_e": -0.1, "spin": 0.87}], "from_the_chosen_site_Å": 2.55, "film's_change": {"furthest_move": "O by 0.83 Å", "move_over_0.5_Å": "1 O"}, "its_own_atoms'_wavenumbers_cm⁻¹": [1518, 243, 222, 177, 149, 97], "formation_energy_eV": {"r²SCAN": 0.6, "HSE06": 1.09, "DD-PBE0": 1.08, "HISS": 1.08, "HSE06, relaxed": 1.08}, "to_add_for_a_free_energy_eV": {"against": "0.2 bar of O₂", "100 °C": 0.65, "250 °C": 0.89}}, {"charge": "−1", "starting_structures": "14", "it_is": "a superoxide ion", "bonds": ["O–O at 1.323 Å"], "its_anions": [{"atom": "O", "its_metals_(and_how_many_O_each_has)": "In at 2.31 Å (5 O), In at 2.60 Å (6 O)", "Bader_charge_e": -0.44, "spin": 0.41}, {"atom": "O", "its_metals_(and_how_many_O_each_has)": "In at 2.28 Å (5 O)", "Bader_charge_e": -0.36, "spin": 0.5}], "from_the_chosen_site_Å": 3.07, "film's_change": {"furthest_move": "O by 0.67 Å", "move_over_0.5_Å": "2 O", "bonds_broken": "1 Ga–O"}, "atoms_within_3.5_Å_xyz": "O 0.13 0.24 0.60; O -0.13 -0.24 -0.60; In -1.90 0.91 1.47; O 1.09 2.24 -0.78; In 1.58 -1.42 -1.54; In 2.51 1.26 0.76; O -0.05 -2.75 -0.97; O -2.89 -0.40 0.24; In -2.15 -2.08 -0.70; O -1.95 2.40 -0.16; O 3.04 -0.19 -0.70; O 1.84 0.48 2.67; O -1.43 -0.54 2.98; Ga -0.46 3.27 -0.89; O 0.97 -0.32 -3.27; In 0.57 -0.93 3.26", "its_own_atoms'_wavenumbers_cm⁻¹": [1180, 385, 299, 222, 208, 146], "highest_filled_Kohn–Sham_level,_where_it's_over_the_valence_edge_and_lies_at_the_defect,_from_the_conduction_edge_eV": {"r²SCAN": -0.79, "HSE06": -1.93, "DD-PBE0": -2.74, "HISS": -3.0, "HSE06, relaxed": -1.82}, "formation_energy_eV": {"r²SCAN": 0.22, "HSE06": 0.42, "DD-PBE0": 0.05, "HISS": -0.21, "HSE06, relaxed": 0.36}, "of_which_the_images'_correction_in_r²SCAN_eV": 0.04, "to_add_for_a_free_energy_eV": {"against": "0.2 bar of O₂", "100 °C": 0.7}}, {"charge": "−2", "starting_structures": "40", "it_is": "a peroxide ion", "bonds": ["O–O at 1.465 Å"], "its_anions": [{"atom": "O", "its_metals_(and_how_many_O_each_has)": "Ga at 1.95 Å (4 O), In at 2.26 Å (5 O)", "Bader_charge_e": -0.69}, {"atom": "O", "its_metals_(and_how_many_O_each_has)": "Ga at 2.07 Å (5 O), In at 2.22 Å (5 O)", "Bader_charge_e": -0.73}], "from_the_chosen_site_Å": 3.42, "film's_change": {"furthest_move": "O by 1.31 Å", "move_over_0.5_Å": "1 O", "bonds_broken": "1 In–O and 1 Ga–O", "bonds_made": "1 In–O"}, "atoms_within_3.5_Å_xyz": "O 0.23 -0.61 -0.34; O -0.23 0.61 0.34; Ga 0.18 -0.20 -2.25; Ga -1.20 0.53 2.16; In -0.74 -2.49 0.44; In -0.98 2.33 -0.85; O -0.58 -1.31 2.28; O -1.47 0.76 -2.24; O 1.68 0.92 -2.09; O -2.34 -1.73 -0.64; O 2.73 -0.85 1.27; Ga 0.81 2.55 1.67; O 0.62 1.14 2.88; O -1.34 2.46 1.47; O -0.21 -1.97 -2.69; O 0.84 3.24 -0.18; O -3.07 0.19 1.49; In 1.43 -1.06 2.97; O 1.24 -3.13 0.84", "its_own_atoms'_wavenumbers_cm⁻¹": [898, 571, 440, 327, 314, 242], "highest_filled_Kohn–Sham_level,_where_it's_over_the_valence_edge_and_lies_at_the_defect,_from_the_conduction_edge_eV": {"r²SCAN": -0.36, "HSE06": -1.47, "DD-PBE0": -2.27, "HISS": -2.5, "HSE06, relaxed": -1.41}, "formation_energy_eV": {"r²SCAN": 0.26, "HSE06": 0.3, "DD-PBE0": -0.41, "HISS": -0.8, "HSE06, relaxed": 0.22}, "of_which_the_images'_correction_in_r²SCAN_eV": 0.33, "to_add_for_a_free_energy_eV": {"against": "0.2 bar of O₂", "100 °C": 0.78}}], "between_the_charges'_forms_in_r²SCAN_Å": {"0 and −1": 1.4, "0 and −2": 5.6, "−1 and −2": 6.4}, "levels_from_the_conduction_edge_eV": {"(0/−2)": {"r²SCAN": -0.17, "HSE06": -0.39, "DD-PBE0": -0.75, "HISS": -0.94, "HSE06, relaxed": -0.43}, "(0/−1)": {"r²SCAN": -0.39, "HSE06": -0.68, "DD-PBE0": -1.03, "HISS": -1.29, "HSE06, relaxed": -0.72}, "(−1/−2)": {"r²SCAN": 0.04, "HSE06": -0.11, "DD-PBE0": -0.46, "HISS": -0.59, "HSE06, relaxed": -0.14}}, "correlation_energy_U,_the_second_electron's_level_less_the_first's_eV": {"r²SCAN": 0.43, "HSE06": 0.56, "DD-PBE0": 0.57, "HISS": 0.69, "HSE06, relaxed": 0.58}, "stablest_of_these_charges_at_the_conduction_edge,_before_any_hop": {"r²SCAN": "−1", "HSE06": "−2", "DD-PBE0": "−2", "HISS": "−2", "HSE06, relaxed": "−2"}, "those_methods_agree_on_it": false, "note_on_the_runs": "A run of rough relaxations has up to four, with the time of all and the steps of the longest.", "run_times": ["rough r²SCAN relaxations of a search, in our DFT code, 8 runs (168 to 170 atoms): 49 to 2,237 s each on 8 vCPUs (AMD EPYC, Intel Xeon).", "rough r²SCAN relaxations of a search, in our DFT code, 27 runs (168 to 170 atoms): 88 to 1,641 s each on 4 vCPUs (AMD EPYC, Intel Xeon).", "relaxations with a learned potential, and not DFT, 2 runs (170 atoms): 7 to 8 s each on one shared H100.", "r²SCAN relaxation and single point, in our DFT code (170 atoms): 654 s on 16 vCPUs (AMD EPYC).", "single points in HSE06, DD-PBE0, HISS, with the search for lower states, in our DFT code, 3 runs (170 atoms): 43 to 257 s each on one H100.", "HSE06 relaxation and single point, in our DFT code, 3 runs (170 atoms): 37 to 85 s each on one H100.", "r²SCAN force constants by finite differences, in our DFT code, 4 runs (168 to 170 atoms): 462 to 2,272 s each on 8 vCPUs (AMD EPYC, Intel Xeon).", "r²SCAN relaxation and single point, in our DFT code, 4 runs (168 to 170 atoms): 227 to 462 s each on 8 vCPUs (AMD EPYC, Intel Xeon).", "the molecule O₂ in each method, in our DFT code (2 atoms): 46 s on one H200.", "single points in HSE06, DD-PBE0, HISS, with the search for lower states, in our DFT code (168 atoms): 42 s on one H200.", "HSE06 relaxation and single point, in our DFT code (168 atoms): 29 s on one H200.", "single points in r²SCAN, HSE06, DD-PBE0, HISS, with the search for lower states, in our DFT code (168 atoms): 120 s on one H200.", "single points in HSE06, with the search for lower states, in our DFT code (168 atoms): 41 s on one H200."]}